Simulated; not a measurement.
{"material": "amorphous Mg₂Pr₂O₅ on GaN", "family": "amorphous insulators on GaN and silicon carbide", "design": {"channel": "GaN", "host": "Pr", "guest": "Mg", "share": 0.5, "nitrogen": 0}, "what": "one cell of amorphous Mg₂Pr₂O₅", "formula": "Mg24Pr24O60", "method": "Quenched from the melt with the learned potential PET-MAD, which also gave the vibrations, and relaxed with its cell in r²SCAN (our DFT code). The gap with vibrations is from one snapshot, so its difference from the gap at rest is noisy. A gap is at Γ. It passes over one filled level for every 20 anions, and up to as many empty ones that are spread over fewer than ten atoms. The optical permittivity is from r²SCAN in VASP.", "check_against_measurements": {"summary": "Barriers for holes were compared with 18 photoemission values from three groups, mostly of simple oxides on GaN. A change of insulator within one group's values was 0.63 eV off, against 1.03 eV for predicting no change, but among the metal oxides alone it was hardly better than predicting no change. Barriers for electrons failed the same check (1.6 eV off, no better than no change), and oxynitrides, the interface's own dipole and the other properties are unchecked.", "properties": {"barrier for holes": {"bar": "missed, with an error in a change of 0.63 eV, where 0.5 was allowed and predicting no change gives 1.03", "least_change_taken_as_resolved": "0.65 eV"}}, "failed": {"barrier for electrons": "an error in a change of 1.63 eV, against a bar of 0.50 and 1.60 for predicting no change"}}, "known_limit": "Against 12 measured cases on GaN and SiC, ten of this method's conduction edges were within about 0.8 eV, as often high as low. MgO's was about 3 eV too low, and that of an oxide of Al and Ti 1.5 eV too high. So a change in the barrier for electrons between insulators was no better than predicting none. Where our DFT code holds a lanthanide's 4f shell in the core, it uses pslibrary's PAW files with an added f projector. That projector was set by agreement with VASP, so a repeat in VASP isn't wholly independent.", "caveats": ["The learned potential treated Pr as La. DFT has Pr with its 4f shell in the core, so the edges leave out any 4f levels.", "By our own rule, a cell is partly crystallised if its cations' strongest Bragg peak is over half a perfect crystal's. Glassy ones have 0.15 to 0.4 of it, and some lie between.", "The hybrid's gaps of these glasses can miss those of real films by about 2 eV either way. Silica's is 9.9 eV against a measured 8.9 (Afanas'ev and Stesmans, 2000), and MgO's barriers on GaN are 2.3 eV for holes and 0.1 for electrons, against a measured 1.2 and 2.8 (Supardan and colleagues, 2019)."], "quench_ps": 14.4, "partly_crystallised": false, "density_g_cm3": 4.984, "optical_permittivity_zz": 3.629, "gap_ev": {"r2scan": 3.528, "hse06": 4.473, "dielectric_dependent_pbe0": 5.425, "dielectric_dependent_pbe0_with_vibrations": 5.131}, "cations": {"Mg": {"anions_around": 4.292, "median_bond_angstrom": 1.993}, "Pr": {"anions_around": 6.208, "median_bond_angstrom": 2.43}}, "largest_force_left_ev_angstrom": 0.023, "structure_from_learned_potential": {"lattice_angstrom": [[11.884, 0.0, 0.0], [0.0, 11.884, 0.0], [0.0, 0.0, 11.884]], "sites_fractional": [["O", 0.1745, 0.0393, 0.8282], ["Mg", 0.1013, 0.937, 0.9412], ["O", 0.2583, 0.6098, 0.8158], ["O", 0.7244, 0.4028, 0.3998], ["Mg", 0.7281, 0.2108, 0.8605], ["Mg", 0.3512, 0.3995, 0.5184], ["O", 0.0353, 0.9252, 0.3236], ["Pr", 0.2493, 0.1101, 0.6597], ["Mg", 0.5737, 0.3077, 0.0278], ["O", 0.2334, 0.8338, 0.9388], ["O", 0.3183, 0.7129, 0.559], ["Pr", 0.5427, 0.3662, 0.3054], ["Mg", 0.7057, 0.9487, 0.5014], ["Pr", 0.658, 0.5939, 0.0515], ["O", 0.4315, 0.3561, 0.9681], ["O", 0.1757, 0.9702, 0.5309], ["Mg", 0.8397, 0.5012, 0.3269], ["Mg", 0.9829, 0.3068, 0.6275], ["O", 0.7045, 0.3723, 0.9394], ["O", 0.8298, 0.9745, 0.2087], ["O", 0.5247, 0.488, 0.1547], ["O", 0.6735, 0.4636, 0.6932], ["O", 0.7926, 0.7373, 0.1039], ["O", 0.2866, 0.2456, 0.4919], ["O", 0.3894, 0.2144, 0.7615], ["Mg", 0.6423, 0.4747, 0.5316], ["Pr", 0.3926, 0.7005, 0.9393], ["Pr", 0.8465, 0.463, 0.8028], ["O", 0.5138, 0.3726, 0.5028], ["O", 0.0167, 0.718, 0.186], ["O", 0.8544, 0.6369, 0.4139], ["O", 0.7012, 0.8399, 0.8685], ["O", 0.3041, 0.6132, 0.0918], ["Mg", 0.7649, 0.703, 0.5332], ["Pr", 0.4905, 0.8028, 0.5294], ["Pr", 0.3151, 0.0784, 0.3858], ["Pr", 0.0219, 0.5882, 0.5224], ["O", 0.4826, 0.7334, 0.733], ["O", 0.5801, 0.1756, 0.9307], ["O", 0.6469, 0.1743, 0.7117], ["Pr", 0.8434, 0.8489, 0.734], ["O", 0.8582, 0.2117, 0.2644], ["Mg", 0.5688, 0.8659, 0.7804], ["Pr", 0.9981, 0.0814, 0.2177], ["O", 0.6119, 0.6409, 0.5404], ["O", 0.9684, 0.4182, 0.4029], ["O", 0.1861, 0.1684, 0.2609], ["O", 0.3436, 0.4722, 0.317], ["Pr", 0.8291, 0.3156, 0.0951], ["Mg", 0.328, 0.2381, 0.9165], ["O", 0.6433, 0.2636, 0.1665], ["Pr", 0.5377, 0.1787, 0.5423], ["Mg", 0.2432, 0.0752, 0.13], ["Mg", 0.3621, 0.628, 0.6874], ["O", 0.4177, 0.0261, 0.5577], ["O", 0.0609, 0.7506, 0.6533], ["Mg", 0.2854, 0.6153, 0.4225], ["Pr", 0.6817, 0.0961, 0.2704], ["O", 0.9346, 0.1992, 0.5163], ["Mg", 0.518, 0.1145, 0.794], ["O", 0.8275, 0.5049, 0.1599], ["O", 0.8428, 0.8585, 0.503], ["Pr", 0.9947, 0.1602, 0.8547], ["Pr", 0.149, 0.3574, 0.3467], ["O", 0.6437, 0.8848, 0.6356], ["O", 0.1187, 0.4084, 0.159], ["O", 0.3777, 0.4646, 0.6738], ["Pr", 0.1775, 0.7913, 0.241], ["Mg", 0.0678, 0.4244, 0.0025], ["O", 0.2017, 0.4851, 0.5051], ["O", 0.9906, 0.5677, 0.9485], ["Mg", 0.9238, 0.6276, 0.0903], ["O", 0.5624, 0.5782, 0.8782], ["O", 0.8319, 0.124, 0.9638], ["O", 0.5135, 0.7181, 0.1029], ["Mg", 0.4237, 0.61, 0.2118], ["Mg", 0.6302, 0.6316, 0.7213], ["Pr", 0.0897, 0.7046, 0.8418], ["Mg", 0.1803, 0.8029, 0.5487], ["Mg", 0.7981, 0.1559, 0.6316], ["Mg", 0.8533, 0.2897, 0.4078], ["O", 0.3125, 0.9555, 0.2239], ["O", 0.9525, 0.3313, 0.9442], ["O", 0.3814, 0.723, 0.3235], ["Pr", 0.5236, 0.3937, 0.7913], ["Mg", 0.5065, 0.0554, 0.0066], ["O", 0.8019, 0.6606, 0.6932], ["O", 0.1429, 0.7085, 0.4114], ["Pr", 0.7815, 0.9234, 0.0193], ["O", 0.2033, 0.3533, 0.9304], ["O", 0.6017, 0.9864, 0.1153], ["O", 0.3466, 0.1019, 0.0092], ["O", 0.4692, 0.9693, 0.8594], ["Mg", 0.3108, 0.9778, 0.8995], ["Pr", 0.874, 0.7987, 0.2916], ["O", 0.1121, 0.2444, 0.7037], ["O", 0.7193, 0.1109, 0.4823], ["O", 0.9018, 0.0353, 0.69], ["Pr", 0.9846, 0.0043, 0.5137], ["O", 0.6091, 0.8993, 0.3776], ["O", 0.0966, 0.0388, 0.0628], ["Pr", 0.3058, 0.4269, 0.1014], ["Pr", 0.4929, 0.8651, 0.2254], ["Pr", 0.1981, 0.419, 0.7433], ["O", 0.4983, 0.1651, 0.3456], ["O", 0.8594, 0.2716, 0.7393], ["O", 0.0086, 0.4646, 0.6822], ["O", 0.9662, 0.8596, 0.8976]]}, "structure_after_r2scan": {"lattice_angstrom": [[11.757, 0.109, 0.185], [0.109, 11.753, -0.178], [0.185, -0.178, 11.882]], "sites_fractional": [["O", 0.1768, 0.043, 0.8337], ["Mg", 0.1025, 0.9459, 0.9494], ["O", 0.2633, 0.6098, 0.832], ["O", 0.7178, 0.4011, 0.3903], ["Mg", 0.7255, 0.2135, 0.8559], ["Mg", 0.3458, 0.3914, 0.5337], ["O", 0.0424, 0.9252, 0.3244], ["Pr", 0.2538, 0.1049, 0.6647], ["Mg", 0.5642, 0.3275, 0.0343], ["O", 0.2362, 0.8414, 0.9427], ["O", 0.3162, 0.7054, 0.5673], ["Pr", 0.533, 0.3614, 0.3049], ["Mg", 0.7076, 0.9464, 0.4987], ["Pr", 0.6642, 0.591, 0.0465], ["O", 0.4224, 0.3687, 0.9689], ["O", 0.1832, 0.9653, 0.5321], ["Mg", 0.8388, 0.4983, 0.3206], ["Mg", 0.9859, 0.3041, 0.618], ["O", 0.7, 0.3842, 0.9417], ["O", 0.8349, 0.9728, 0.2063], ["O", 0.531, 0.4838, 0.1507], ["O", 0.6746, 0.4618, 0.6898], ["O", 0.7955, 0.7347, 0.1038], ["O", 0.2972, 0.2341, 0.5067], ["O", 0.3888, 0.2128, 0.7627], ["Mg", 0.6397, 0.4716, 0.5293], ["Pr", 0.4002, 0.7104, 0.9405], ["Pr", 0.8457, 0.4623, 0.799], ["O", 0.5084, 0.3718, 0.5023], ["O", 0.0273, 0.719, 0.172], ["O", 0.8514, 0.6391, 0.4052], ["O", 0.7095, 0.8297, 0.8623], ["O", 0.3005, 0.6436, 0.1091], ["Mg", 0.7556, 0.7104, 0.5263], ["Pr", 0.4861, 0.7991, 0.5287], ["Pr", 0.3122, 0.0707, 0.3903], ["Pr", 0.006, 0.5914, 0.5284], ["O", 0.4803, 0.7367, 0.737], ["O", 0.5736, 0.192, 0.9272], ["O", 0.6425, 0.1766, 0.7071], ["Pr", 0.8556, 0.8431, 0.7269], ["O", 0.8528, 0.215, 0.2584], ["Mg", 0.5772, 0.8645, 0.778], ["Pr", 0.9987, 0.0834, 0.226], ["O", 0.607, 0.6367, 0.5395], ["O", 0.9647, 0.4171, 0.4089], ["O", 0.1837, 0.1694, 0.2759], ["O", 0.3367, 0.4685, 0.2995], ["Pr", 0.8194, 0.306, 0.088], ["Mg", 0.3255, 0.2434, 0.921], ["O", 0.6322, 0.2554, 0.1615], ["Pr", 0.5298, 0.1768, 0.5409], ["Mg", 0.2441, 0.0807, 0.1368], ["Mg", 0.3628, 0.6257, 0.6955], ["O", 0.4233, 0.0125, 0.5578], ["O", 0.0571, 0.7519, 0.666], ["Mg", 0.2842, 0.6101, 0.4288], ["Pr", 0.683, 0.0962, 0.2683], ["O", 0.9351, 0.1938, 0.5056], ["Mg", 0.5184, 0.1151, 0.7956], ["O", 0.8329, 0.4979, 0.1525], ["O", 0.8532, 0.861, 0.4973], ["Pr", 0.9893, 0.1532, 0.8443], ["Pr", 0.1496, 0.3628, 0.3437], ["O", 0.6562, 0.8657, 0.6293], ["O", 0.1112, 0.4118, 0.16], ["O", 0.3738, 0.459, 0.6843], ["Pr", 0.1895, 0.7817, 0.2433], ["Mg", 0.0566, 0.4182, 0.0048], ["O", 0.2023, 0.4795, 0.5063], ["O", 0.9917, 0.5657, 0.9402], ["Mg", 0.9273, 0.624, 0.0885], ["O", 0.5628, 0.5821, 0.877], ["O", 0.8221, 0.1221, 0.9584], ["O", 0.5192, 0.7177, 0.104], ["Mg", 0.4314, 0.6133, 0.2133], ["Mg", 0.6323, 0.632, 0.7175], ["Pr", 0.0945, 0.7102, 0.8541], ["Mg", 0.1788, 0.7973, 0.5556], ["Mg", 0.7953, 0.156, 0.6255], ["Mg", 0.8497, 0.2899, 0.4055], ["O", 0.3131, 0.9515, 0.2211], ["O", 0.9462, 0.3274, 0.9373], ["O", 0.3912, 0.723, 0.3368], ["Pr", 0.5235, 0.3916, 0.7939], ["Mg", 0.5135, 0.07, 0.0128], ["O", 0.815, 0.6523, 0.6723], ["O", 0.1392, 0.7027, 0.4168], ["Pr", 0.787, 0.9181, 0.0167], ["O", 0.1968, 0.3563, 0.9311], ["O", 0.6047, 0.9871, 0.1137], ["O", 0.3489, 0.1108, 0.0162], ["O", 0.4768, 0.9712, 0.8645], ["Mg", 0.3151, 0.9847, 0.9057], ["Pr", 0.8846, 0.7996, 0.288], ["O", 0.1104, 0.2402, 0.6989], ["O", 0.7146, 0.1103, 0.4777], ["O", 0.8986, 0.0355, 0.6891], ["Pr", 0.9916, 0.0019, 0.5112], ["O", 0.6143, 0.8897, 0.3765], ["O", 0.0962, 0.058, 0.0653], ["Pr", 0.2924, 0.4529, 0.0949], ["Pr", 0.4987, 0.8671, 0.2267], ["Pr", 0.1897, 0.4199, 0.7509], ["O", 0.4936, 0.1568, 0.3441], ["O", 0.8567, 0.2718, 0.7327], ["O", 0.0081, 0.4626, 0.6788], ["O", 0.9663, 0.8726, 0.9]]}, "run_times": ["r²SCAN and HSE06 on the channel's crystal in our DFT code (4 atoms): 11 s on 16 vCPUs (Intel Xeon).", "melt, quench and vibrations of the glass with PET-MAD, 6 runs (108 atoms): 841 to 1,004 s each on 4 vCPUs (Intel Xeon).", "r²SCAN relaxation of the glass in our DFT code, 6 runs (108 atoms): 137 to 1,464 s each on 16 vCPUs (AMD EPYC, Intel Xeon).", "levels of the glass in our DFT code, once with HSE06 and twice with dielectric-dependent PBE0, 6 runs (108 atoms): 282 to 1,010 s each on 16 vCPUs (AMD EPYC, Intel Xeon).", "melt and quench of the insulator on the channel with PET-MAD, 10 runs (285 atoms): 1,352 to 2,229 s each on 16 vCPUs (AMD EPYC).", "r²SCAN relaxation of the stack in our DFT code, 10 runs (375 atoms): 516 to 1,928 s each on 16 vCPUs (AMD EPYC, Intel Xeon)."]}